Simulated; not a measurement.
{"formula": "Sr2AuN", "space_group": "Cmcm", "property": "dilute substitutional solute", "of": {"solute": "Si"}, "method": {"name": "r²SCAN supercell, relaxed in a fixed cell and corrected for its strain", "program": "dft", "known_error": "In pure non-magnetic metals, plain r²SCAN missed 22 measured heats of solution by 0.13 eV on average and up to 0.5, 32 changes of volume by 0.6 Å³ and up to 3.8, with transition metals' the worst, and 18 bindings with a vacancy by 0.07 eV and up to 0.2, and all three heats at saturation were 0.3 to 0.7 eV too high; no compound was checked."}, "notes": ["One atom of Si took the place of one of Sr or Au or N in a supercell of 72 atoms that repeats every 11.1 Å, and the atoms were relaxed in the fixed cell. Each of four unlike sites was calculated.", "An element's sites are numbered in the order in which the structure lists them.", "The values leave out spin–orbit coupling."], "caution": "Some of these results are doubtful; see the notes after them.", "structure": {"cell": {"a": 3.751, "b": 19.083, "c": 5.252}, "sites": [["Sr", "4c", 0, 0.1003, 0.25], ["Sr", "4c", 0, 0.2854, 0.25], ["Au", "4c", 0, 0.4602, 0.25], ["N", "4c", 0, 0.6921, 0.25]], "relaxed_in": "r²SCAN", "starting_structure": "a measured one from the Crystallography Open Database"}, "values": {"replaces": "Sr", "site": ["Sr", "4c", 0, 0.2854, 0.25], "heat_of_solution_from_its_element_eV": -2.79, "chemical_potential_of_the_replaced_atom_for_that_heat_from_its_element_eV": -0.72, "heat_of_solution_at_saturation_eV": 1.28, "change_of_volume_Å3_per_solute_atom": -25.1}, "ground_state": {"method": "r²SCAN", "program": "dft", "energy_above_hull_meV_per_atom": 3, "magnetic_order": "none"}, "notes_on_the_results": {"notes": ["Its heat of solution on Sr2 is −2.79 eV, counted from Si (space group Fd-3m), so dissolving it gives off heat. By these energies the host can't form from its gas at 1000 K and 1 bar, so that is in the growth that needs the least of it, with a chemical potential, counted from the element at 0 K, of −0.72 eV for Sr, in equilibrium with solid SrAu from the Materials Project, solid SrN from the Materials Project and solid Sr₈AuN₄ from Alexandria. The heat would be −0.56 eV on Sr1, 0.81 eV on Au and 1.85 eV on N. At saturation the heat on Sr2 is 1.28 eV, with chemical potentials, counted from the elements at 0 K, of −4.07 eV for Si and −0.72 eV for Sr, in equilibrium with solid SrAu from the Materials Project, solid SrN from the Materials Project, solid Sr₇SiN₆ from the Materials Project and solid Sr₈AuN₄ from Alexandria. That heat depends on how stable solid Sr₈AuN₄ really is, for which only a predicted structure was used. The higher the heat at saturation, the less dissolves.", "With the Si on Sr2, relaxing moves the nearest atoms: 4 N by 0.32 to 1.05 Å inwards. The Si ends 0.61 Å off the site, and as nearest neighbours has 4 N at 1.82 to 1.85 Å. By the cell's stress and the host's bulk modulus, each atom of Si would shrink the crystal by 25.1 Å³, or 107% of a mean atom's volume. For the fixed cell's strain, 0.04 eV has been taken off its energy there. For a large misfit, larger cells changed the heats by up to 0.2 eV in our three tests, and may change them by more. This state has no moments, and no run started with one on the solute.", "On Sr1 the Si would change the volume by −9.4 Å³, ends 0.96 Å off the site, has next to no moment, and has 2 N at 1.70 Å. On Au it would change the volume by +5.8 Å³, has a moment of 0.11 μB, and has 2 Au at 2.52 Å and 7 Sr at 3.27 to 3.49 Å. On N it would change the volume by +32.9 Å³, ends 0.78 Å off the site, has a moment of 0.20 μB, and has 2 Au at 2.61 Å and 4 Sr at 2.87 to 3.08 Å.", "No site between the atoms was calculated. Each cell was relaxed again after the Si had been pushed 0.3 Å off its place, so that no symmetry could hold it. That lowered the cell's energy by 0.40 eV for the lone Si on Sr1, and the results above are for that form. A lower form may still have been missed. Zero-point motion and the entropy of vibrations are left out.", "Only the neutral solute was calculated. The host's bands only touch or overlap slightly, so the real crystal may have a gap, and a charged solute may then cost less.", "The remaining notes are on the crystal's structure and ground state.", "The ground state's bands, in r²SCAN, touch or overlap only slightly, and that functional can close a real gap."]}, "run_times": {"this_property": ["Choice of a supercell: 3 s on 16 vCPUs (AMD EPYC).", "r²SCAN single point, 3 runs (8 atoms, 216 k-points): 33 to 46 s each on 4 vCPUs (AMD EPYC), summing to 2.0 min.", "r²SCAN single point, 10 runs (72 atoms): from 47 s (8 k-points, spin-polarised) to 2.9 min (24 k-points, spin-polarised) on 16 vCPUs (AMD EPYC), summing to 15 min.", "r²SCAN relaxation in a fixed cell, 15 runs (72 atoms, 8 k-points): from 35 s (4 steps) to 2.9 min (13 steps) on 16 vCPUs (AMD EPYC), summing to 20 min.", "Together these used 9.3 vCPU-hours.", "Its runs, timed or not, include those on the perfect crystal, but not any shared ones behind its elements' energies and its competing phases."]}}